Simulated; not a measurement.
{"formula": "Sr2PtO4", "space_group": "Cmce", "property": "Bader charges", "method": {"name": "r²SCAN, with Bader's analysis of the density", "program": "our DFT code", "known_error": "In our tests on over 100 crystals, our DFT code's and VASP's mean charges of an element differed by 0.01 e in the median, and by about 0.3 e at most, in perchlorates, where our DFT code's match a calculation with all the electrons."}, "notes": ["Sites are numbered by element in the order of the structure's list, and are given only where an element's atoms differ by 0.05 e or more.", "A Bader charge is not an oxidation state: in a salt it's usually smaller, and in an alloy it also counts how the atoms share the space.", "Our own script averages the atoms' charges, and gives any maximum of the density on a bond between two like atoms of a non-metal or metalloid to those atoms.", "The values leave out spin–orbit coupling."], "caution": "The crystal's structure or ground state is in some doubt; see the notes after the results.", "values": {"mean_charges_e": {"Sr": 1.6, "Pt": 1.54, "O": -1.18}, "charges_of_unlike_sites_e": {"O1": -1.09, "O2": -1.27}, "mean_basin_volumes_Å3": {"Sr": 16.5, "Pt": 12.3, "O": 13.3}}, "structure": {"cell": {"a": 5.467, "b": 12.668, "c": 5.694}, "sites": [["Sr", "8f", 0, 0.1488, 0.4884], ["Pt", "4a", 0, 0, 0], ["O", "8e", 0.25, 0.4664, 0.25], ["O", "8f", 0, 0.1606, 0.0491]], "relaxed_in": "r²SCAN", "starting_structure": "a calculated one from the Open Quantum Materials Database"}, "ground_state": {"method": "r²SCAN", "program": "our DFT code", "energy_above_hull_meV_per_atom": 27, "magnetic_order": "none"}, "notes_on_the_results": {"notes": ["The remaining notes are on the crystal's structure and ground state.", "In r²SCAN, a gap as narrow as this crystal's is often half the real one, or less."]}, "run_times": {"this_property": ["Our DFT code, r²SCAN single point with Bader charges (14 atoms, 200 k-points): 16 s on 4 vCPUs (AMD EPYC)."]}}